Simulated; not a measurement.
{"formula": "BaOsCl6", "space_group": "R-3m", "property": "altermagnetism and spin splitting", "method": {"name": "r²SCAN+rVV10", "program": "dft", "known_error": "Its classing of a given order agreed with a second analysis for all 137 antiferromagnets in our tests, so it is as sure as the calculated order and structure."}, "notes": ["In the calculated order, spins are opposed in all of the Os–Os pairs at 6.00 Å and in none at 7.62 Å. The real crystal's pattern can be another.", "The values leave out spin–orbit coupling.", "The remaining notes are on the crystal's structure and ground state.", "Without a U, the gap in r²SCAN+rVV10 of a compound with moments on an open d shell can be several times too narrow.", "With spin–orbit coupling a gap in r²SCAN+rVV10 is usually too narrow, so it needn't be nearer the real one than the gap without.", "The magnetic orders were compared without spin–orbit coupling, which is strong on Os, and can change which is lowest.", "r²SCAN+rVV10 can choose the wrong magnetic order, or give one to a crystal that really has none."], "caution": "The crystal's structure or ground state is in some doubt; see the notes after the results.", "structure": {"cell": {"a": 9.256, "c": 8.154}, "sites": [["Ba", "3a", 0, 0, 0], ["Os", "3b", 0, 0, 0.5], ["Cl", "18h", 0.1171, 0.8829, 0.669]], "relaxed_in": "r²SCAN+rVV10", "starting_structure": "a calculated one, made by putting other elements into a structure from the Materials Project or the Crystallography Open Database and relaxing it with the learned potential PET-OMat"}, "values": {"is_altermagnet": false, "largest_spin_moment_within_a_sphere_μB": 1.15}, "ground_state": {"method": "r²SCAN+rVV10", "program": "dft", "energy_above_hull_meV_per_atom": 19, "magnetic_order": "antiferromagnetic"}, "notes_on_the_results": {"notes": ["It isn't an altermagnet, since a translation takes one spin's atoms to the other's, which makes the two spins' bands the same at every k-point. None of the orders that were searched is one.", "The remaining notes are on the crystal's structure and ground state.", "The crystal's strongest bonds, judged by their lengths, formed chains before its relaxation, and now form a three-dimensional network.", "By the formula's charges, its Os has four 5d electrons, and in an octahedron spin–orbit coupling usually leaves such an ion with no moment (J = 0). So the real crystal may well have no moments on Os, and no order of them. In our tests K₂OsBr₆ and Ba₂YIrO₆ kept their moments even with the coupling, though both are really non-magnetic (Warzanowski et al., doi:10.1103/PhysRevB.108.125120, 2023; and Hammerath et al., arXiv:1707.06027, 2017)."]}}